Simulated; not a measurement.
{"formula": "K6MnTe4", "space_group": "P6_3mc", "property": "band gap", "method": {"name": "HSE06, without phonons or spin–orbit coupling, but for the values that name the coupling", "program": "dft", "known_error": "In our tests on eight chalcogenides of divalent manganese, HSE06 missed the measured gap by 0.3 eV on average, and was about 1 eV too narrow in the one oxide."}, "notes": ["Excitations within a partly filled d shell can absorb light far below this gap.", "That is with the moments along c, and is only an estimate, since a magnet's band edges may be other states in the two methods.", "The remaining notes are on the crystal's structure and ground state.", "r²SCAN+rVV10 can choose the wrong magnetic order, or give one to a crystal that really has none."], "values": {"band_gap_eV": 2.55, "gap_type": "direct", "valence_top_at": "Γ", "conduction_bottom_at": "Γ", "least_direct_gap_eV": 2.55, "band_gap_with_spin_orbit_eV": 2.47}, "structure": {"cell": {"a": 10.932, "c": 8.241}, "sites": [["K", "6c", 0.1481, 0.8519, 0], ["K", "6c", 0.4767, 0.5233, 0.3123], ["Mn", "2b", "1/3", "2/3", 0.6938], ["Te", "2b", "1/3", "2/3", 0.0299], ["Te", "6c", 0.194, 0.806, 0.5916]], "relaxed_in": "r²SCAN+rVV10", "starting_structure": "a measured one from the Crystallography Open Database"}, "ground_state": {"method": "r²SCAN+rVV10", "program": "dft", "energy_above_hull_meV_per_atom": 0, "band_gap_eV": 1.99, "band_gap_with_spin_orbit_eV": 1.9, "magnetic_order": "antiferromagnetic"}, "notes_on_the_results": {"notes": ["The gap with spin–orbit coupling is HSE06's, less the 0.08 eV that the coupling takes from the gap in r²SCAN+rVV10 on this structure.", "The remaining notes are on the crystal's structure and ground state.", "The spins lie 7.5 Å or more apart and hardly couple, so they would be paramagnetic at all but the lowest temperatures."]}, "run_times": {"this_property": ["HSE06 single point with band energies (22 atoms, 12 k-points, bands at 4 k-points, spin-polarised): 2.3 min on 32 vCPUs (AMD EPYC)."]}}